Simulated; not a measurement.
{"material": "amorphous Si₀.₉Sn₀.₁O₂ on monolayer MoSe₂", "family": "amorphous insulators on monolayer channels", "design": {"channel": "MoSe2", "host": "Si", "guest": "Sn", "share": 0.1, "nitrogen": 0}, "what": "one cell of amorphous Si₀.₉Sn₀.₁O₂", "formula": "Sn4O78Si35", "method": "Quenched from the melt with the learned potential PET-MAD, which also gave the vibrations, and relaxed with its cell in r²SCAN (our DFT code). The gap with vibrations is from one snapshot, so its difference from the gap at rest is noisy. A gap is at Γ. It passes over one filled level for every 20 anions, and up to as many empty ones that are spread over fewer than ten atoms. The optical permittivity is from r²SCAN in VASP.", "check_against_measurements": {"summary": "This method failed its check, against 20 barriers for holes by photoemission on MoS₂ and WS₂ of one or more layers. A change of insulator was 1.31 eV off (root mean square), where 0.5 was allowed and predicting no change gives 1.28. The values were 1.0 eV off, and the worst, one each of TiO₂ and ZnO, 2.5 eV. Three changes of channel on silica were 0.95 eV off, against 0.57. Six conduction edges by internal photoemission were from 0.4 eV too low to 1.4 eV too high. These figures are from before hydrogen was tethered to the anions in the melt. The channel's gap, which the barrier for electrons subtracts, is unchecked, as are the density, the permittivity and the bonds.", "properties": {}}, "caveats": ["By our own rule, a cell is partly crystallised if its cations' strongest Bragg peak is over half a perfect crystal's. Glassy ones have 0.15 to 0.4 of it, and some lie between.", "The hybrid's gaps of these glasses can miss those of real films by about 2 eV either way. Silica's is 9.9 eV against a measured 8.9 (Afanas'ev and Stesmans, 2000)."], "quench_ps": 13.8, "partly_crystallised": false, "density_g_cm3": 2.52, "optical_permittivity_zz": 2.204, "gap_ev": {"r2scan": 5.67, "hse06": 6.888, "dielectric_dependent_pbe0": 9.907, "dielectric_dependent_pbe0_with_vibrations": 9.82}, "cations": {"Si": {"anions_around": 4.0, "median_bond_angstrom": 1.622}, "Sn": {"anions_around": 4.25, "median_bond_angstrom": 1.954}}, "largest_force_left_ev_angstrom": 0.027, "structure_from_learned_potential": {"lattice_angstrom": [[12.177, 0.0, 0.0], [0.0, 12.177, 0.0], [0.0, 0.0, 12.177]], "sites_fractional": [["O", 0.3517, 0.0983, 0.9054], ["Si", 0.2379, 0.9438, 0.548], ["O", 0.7392, 0.2839, 0.2516], ["O", 0.7882, 0.521, 0.053], ["Si", 0.7353, 0.2143, 0.9527], ["O", 0.112, 0.9557, 0.2179], ["Si", 0.5229, 0.3155, 0.9662], ["O", 0.0099, 0.0664, 0.0578], ["O", 0.3787, 0.2338, 0.2168], ["Si", 0.8187, 0.8584, 0.7749], ["O", 0.5202, 0.5892, 0.6585], ["O", 0.2283, 0.2111, 0.5508], ["O", 0.7487, 0.3869, 0.4367], ["O", 0.6148, 0.8356, 0.1949], ["O", 0.7385, 0.1266, 0.445], ["O", 0.1733, 0.1964, 0.7626], ["O", 0.8327, 0.1866, 0.0381], ["O", 0.6819, 0.4893, 0.2411], ["Si", 0.0858, 0.9534, 0.3486], ["Si", 0.147, 0.1503, 0.6341], ["O", 0.017, 0.3437, 0.8377], ["O", 0.2175, 0.6624, 0.4691], ["O", 0.6849, 0.9213, 0.5106], ["O", 0.385, 0.4395, 0.7486], ["O", 0.0249, 0.3166, 0.3866], ["Si", 0.7813, 0.4156, 0.7893], ["Sn", 0.4863, 0.5687, 0.9844], ["O", 0.0269, 0.2189, 0.6393], ["Si", 0.2943, 0.4145, 0.0399], ["Si", 0.0617, 0.3813, 0.9583], ["O", 0.7778, 0.8544, 0.3224], ["Si", 0.296, 0.7072, 0.565], ["O", 0.5158, 0.528, 0.4229], ["Si", 0.4296, 0.112, 0.2236], ["Si", 0.4923, 0.6545, 0.4178], ["O", 0.5611, 0.1084, 0.2386], ["O", 0.393, 0.0428, 0.1149], ["Si", 0.0901, 0.9645, 0.0862], ["O", 0.1682, 0.2088, 0.2764], ["Sn", 0.0637, 0.6918, 0.4395], ["O", 0.0278, 0.2849, 0.0424], ["O", 0.4184, 0.7156, 0.5065], ["O", 0.386, 0.1886, 0.6983], ["Si", 0.6534, 0.0406, 0.7776], ["O", 0.7742, 0.3132, 0.872], ["Sn", 0.6376, 0.2028, 0.3436], ["O", 0.1957, 0.9369, 0.422], ["Si", 0.9553, 0.1839, 0.0884], ["O", 0.7226, 0.5448, 0.5769], ["Si", 0.4356, 0.1449, 0.8108], ["Si", 0.2976, 0.0738, 0.0234], ["O", 0.1554, 0.0179, 0.6208], ["O", 0.5424, 0.0794, 0.4802], ["O", 0.3725, 0.0699, 0.3375], ["O", 0.6993, 0.9149, 0.7813], ["Si", 0.409, 0.568, 0.7344], ["Si", 0.4383, 0.0097, 0.4331], ["O", 0.8911, 0.8928, 0.664], ["O", 0.8884, 0.4458, 0.2851], ["O", 0.3437, 0.5372, 0.0497], ["O", 0.6595, 0.4657, 0.7677], ["O", 0.4595, 0.6996, 0.294], ["Si", 0.0863, 0.2998, 0.7337], ["O", 0.2465, 0.8241, 0.6041], ["O", 0.5945, 0.627, 0.0872], ["O", 0.31, 0.6317, 0.6716], ["O", 0.3984, 0.3312, 0.0155], ["O", 0.1937, 0.4025, 0.9525], ["O", 0.8515, 0.514, 0.8461], ["O", 0.9026, 0.6861, 0.9821], ["Si", 0.8062, 0.4434, 0.5462], ["Si", 0.4941, 0.4016, 0.4744], ["Si", 0.5373, 0.8073, 0.2964], ["O", 0.9555, 0.1951, 0.2209], ["O", 0.9266, 0.4756, 0.5013], ["O", 0.056, 0.5521, 0.3583], ["O", 0.5716, 0.4375, 0.9603], ["O", 0.522, 0.0432, 0.7914], ["O", 0.8182, 0.8572, 0.0991], ["Si", 0.7051, 0.5746, 0.1414], ["Si", 0.7643, 0.4026, 0.3019], ["Si", 0.9079, 0.8165, 0.0052], ["Sn", 0.3091, 0.3257, 0.6465], ["O", 0.0282, 0.853, 0.0461], ["O", 0.7145, 0.1089, 0.8732], ["O", 0.4876, 0.9047, 0.3651], ["O", 0.5733, 0.3929, 0.5823], ["O", 0.2064, 0.9757, 0.0218], ["O", 0.2387, 0.3796, 0.1563], ["O", 0.8783, 0.8774, 0.8912], ["O", 0.2317, 0.179, 0.0727], ["O", 0.6143, 0.7419, 0.4033], ["O", 0.9998, 0.7056, 0.5876], ["O", 0.6829, 0.0857, 0.6544], ["Si", 0.7484, 0.8085, 0.1994], ["Si", 0.8862, 0.7636, 0.6195], ["Si", 0.7273, 0.8192, 0.4402], ["Si", 0.6169, 0.5005, 0.6482], ["O", 0.7659, 0.6781, 0.201], ["O", 0.4364, 0.6339, 0.8486], ["O", 0.3652, 0.9819, 0.5378], ["O", 0.8234, 0.381, 0.6645], ["O", 0.811, 0.7474, 0.509], ["O", 0.035, 0.0764, 0.3797], ["O", 0.6246, 0.2463, 0.0228], ["Si", 0.2513, 0.2508, 0.1841], ["Si", 0.0437, 0.1997, 0.3206], ["O", 0.8186, 0.7281, 0.7325], ["O", 0.019, 0.8371, 0.3752], ["Si", 0.886, 0.5545, 0.968], ["O", 0.3693, 0.3966, 0.5123], ["Si", 0.981, 0.444, 0.382], ["Si", 0.6669, 0.053, 0.5283], ["O", 0.1632, 0.3953, 0.6839], ["O", 0.0002, 0.4933, 0.9965], ["O", 0.5284, 0.3118, 0.3851], ["O", 0.5073, 0.2483, 0.8545]]}, "structure_after_r2scan": {"lattice_angstrom": [[12.361, 0.108, 0.012], [0.108, 12.017, -0.222], [0.012, -0.222, 12.007]], "sites_fractional": [["O", 0.3503, 0.0931, 0.9006], ["Si", 0.2391, 0.9431, 0.5428], ["O", 0.7394, 0.2783, 0.2461], ["O", 0.7857, 0.5178, 0.0501], ["Si", 0.7342, 0.2151, 0.9564], ["O", 0.1149, 0.9549, 0.2107], ["Si", 0.5208, 0.3159, 0.9718], ["O", 0.0132, 0.0664, 0.0489], ["O", 0.376, 0.2335, 0.2194], ["Si", 0.8183, 0.8584, 0.7726], ["O", 0.5202, 0.5929, 0.6676], ["O", 0.2326, 0.2118, 0.5466], ["O", 0.7486, 0.3841, 0.4348], ["O", 0.6168, 0.838, 0.193], ["O", 0.7319, 0.1234, 0.4427], ["O", 0.1764, 0.1992, 0.7598], ["O", 0.835, 0.1889, 0.0377], ["O", 0.6849, 0.4894, 0.2416], ["Si", 0.0912, 0.9494, 0.343], ["Si", 0.1496, 0.1543, 0.6284], ["O", 0.0209, 0.3459, 0.8418], ["O", 0.2233, 0.6569, 0.4653], ["O", 0.6811, 0.9212, 0.5165], ["O", 0.3864, 0.4423, 0.7519], ["O", 0.0228, 0.3136, 0.3921], ["Si", 0.7791, 0.4113, 0.7893], ["Sn", 0.4798, 0.5722, 0.9922], ["O", 0.033, 0.2275, 0.6354], ["Si", 0.293, 0.4176, 0.0491], ["Si", 0.0623, 0.3839, 0.9658], ["O", 0.775, 0.8595, 0.3253], ["Si", 0.2992, 0.7063, 0.5636], ["O", 0.5167, 0.5275, 0.4216], ["Si", 0.4274, 0.11, 0.2235], ["Si", 0.4947, 0.6557, 0.4146], ["O", 0.5576, 0.1044, 0.2344], ["O", 0.3891, 0.0387, 0.1127], ["Si", 0.0917, 0.9625, 0.078], ["O", 0.1674, 0.2066, 0.2762], ["Sn", 0.0725, 0.6901, 0.4347], ["O", 0.0272, 0.2877, 0.048], ["O", 0.4197, 0.7176, 0.5059], ["O", 0.3881, 0.1906, 0.697], ["Si", 0.6508, 0.0391, 0.7778], ["O", 0.7715, 0.3088, 0.8708], ["Sn", 0.6384, 0.2007, 0.3375], ["O", 0.2016, 0.9302, 0.4137], ["Si", 0.9563, 0.1843, 0.0872], ["O", 0.719, 0.5451, 0.5813], ["Si", 0.4342, 0.1413, 0.8088], ["Si", 0.2964, 0.0701, 0.0194], ["O", 0.1529, 0.0204, 0.6121], ["O", 0.5385, 0.0831, 0.4882], ["O", 0.3734, 0.0713, 0.3395], ["O", 0.698, 0.9118, 0.776], ["Si", 0.4085, 0.5722, 0.7396], ["Si", 0.4381, 0.013, 0.4367], ["O", 0.8889, 0.8944, 0.6619], ["O", 0.8881, 0.4397, 0.2841], ["O", 0.3404, 0.5422, 0.06], ["O", 0.6597, 0.4656, 0.7718], ["O", 0.4636, 0.6997, 0.2898], ["Si", 0.0915, 0.3058, 0.7352], ["O", 0.2459, 0.8252, 0.602], ["O", 0.5931, 0.6275, 0.0919], ["O", 0.3127, 0.6345, 0.6722], ["O", 0.3976, 0.3335, 0.0225], ["O", 0.1921, 0.4051, 0.9621], ["O", 0.8534, 0.5085, 0.8446], ["O", 0.8949, 0.6871, 0.9807], ["Si", 0.8035, 0.4429, 0.5469], ["Si", 0.4938, 0.4027, 0.4738], ["Si", 0.5408, 0.8073, 0.2942], ["O", 0.9572, 0.1896, 0.2221], ["O", 0.9205, 0.4794, 0.5028], ["O", 0.0551, 0.5454, 0.3577], ["O", 0.5644, 0.4393, 0.9601], ["O", 0.5209, 0.0379, 0.7856], ["O", 0.8206, 0.8626, 0.1029], ["Si", 0.7041, 0.574, 0.1416], ["Si", 0.7655, 0.3993, 0.2993], ["Si", 0.9061, 0.8189, 0.0039], ["Sn", 0.3116, 0.3285, 0.6458], ["O", 0.0278, 0.8505, 0.0389], ["O", 0.7085, 0.1044, 0.8802], ["O", 0.4911, 0.9066, 0.3667], ["O", 0.5718, 0.3936, 0.5824], ["O", 0.2069, 0.9716, 0.0135], ["O", 0.2385, 0.3827, 0.166], ["O", 0.8742, 0.881, 0.8915], ["O", 0.2322, 0.1796, 0.0706], ["O", 0.616, 0.7404, 0.4014], ["O", 0.0039, 0.7079, 0.5815], ["O", 0.6827, 0.092, 0.6586], ["Si", 0.7491, 0.8119, 0.1994], ["Si", 0.8889, 0.7626, 0.6144], ["Si", 0.7263, 0.8185, 0.4417], ["Si", 0.6156, 0.5017, 0.6529], ["O", 0.7664, 0.6795, 0.1996], ["O", 0.4297, 0.64, 0.8583], ["O", 0.3632, 0.9829, 0.5388], ["O", 0.8197, 0.3754, 0.6616], ["O", 0.8123, 0.7443, 0.5043], ["O", 0.0401, 0.0735, 0.3811], ["O", 0.6258, 0.2528, 0.0288], ["Si", 0.2503, 0.2513, 0.1871], ["Si", 0.0454, 0.196, 0.3219], ["O", 0.825, 0.7258, 0.7282], ["O", 0.0266, 0.8325, 0.3664], ["Si", 0.8836, 0.5535, 0.9688], ["O", 0.3706, 0.3991, 0.5119], ["Si", 0.9781, 0.4416, 0.3838], ["Si", 0.6625, 0.0556, 0.5308], ["O", 0.1681, 0.4013, 0.6896], ["O", 0.9978, 0.4976, 0.0037], ["O", 0.5285, 0.3104, 0.3809], ["O", 0.5062, 0.2415, 0.8607]]}, "run_times": ["r²SCAN and HSE06 on the channel in our DFT code, 2 runs (3 to 12 atoms): 10 to 58 s each on 16 vCPUs (AMD EPYC).", "melt, quench and vibrations of the glass with PET-MAD, 6 runs (117 atoms): 1,488 to 1,783 s each on 4 vCPUs (Intel Xeon).", "r²SCAN relaxation of the glass in our DFT code, 6 runs (117 atoms): 205 to 580 s each on 16 vCPUs (AMD EPYC, Intel Xeon).", "levels of the glass in our DFT code, once with HSE06 and twice with dielectric-dependent PBE0, 6 runs (117 atoms): 222 to 464 s each on 16 vCPUs (AMD EPYC).", "melt and quench of the film with PET-MAD, 16 runs (150 atoms): 1,483 to 2,950 s each on 4 vCPUs (AMD EPYC, Intel Xeon).", "relaxation of the sheet on the film with PET-MAD and D3, 16 runs (186 atoms): 388 to 868 s each on 4 vCPUs (AMD EPYC, Intel Xeon).", "r²SCAN+rVV10 relaxation of the stack in our DFT code, 16 runs (186 atoms): 90 to 1,015 s each on 16 vCPUs (AMD EPYC, Intel Xeon)."]}